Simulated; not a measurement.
{"formula": "KLaTiO4", "space_group": "P4/nmm", "property": "lattice thermal conductivity", "of": {"temperature_K": 600}, "method": {"name": "the phonons' Boltzmann equation with three-phonon, four-phonon and isotope scattering, and wave-like tunnelling between branches, on forces from r²SCAN", "program": "The DFT code, phono3py 4.13 and FourPhonon 1.3, with our own scripts for the force constants", "known_error": "In our tests near 300 K, some in PBEsol, crystals that were too anharmonic for this method or had imaginary modes came out at 0.3 to 4 times the measured value."}, "notes": ["An element's sites are numbered in the order in which the structure lists them.", "Wavevectors q are in the reciprocal axes of the conventional cell.", "The remaining notes are on the crystal's structure and ground state.", "The gap in r²SCAN is typically 20 to 30% too narrow, by our tests."], "caution": "Some of these results are doubtful; see the notes after them.", "structure": {"origin_choice": 2, "cell": {"a": 3.834, "c": 13.51}, "sites": [["K", "2c", 0.25, 0.25, 0.0928], ["La", "2c", 0.25, 0.25, 0.3947], ["Ti", "2c", 0.25, 0.25, 0.7592], ["O", "2c", 0.25, 0.25, 0.5688], ["O", "2c", 0.25, 0.25, 0.888], ["O", "4f", 0.75, 0.25, 0.2718]], "relaxed_in": "r²SCAN", "starting_structure": "a measured one from the Crystallography Open Database"}, "values": {"conductivity_W_per_m_K": null}, "ground_state": {"method": "r²SCAN", "program": "dft", "energy_above_hull_meV_per_atom": 0, "magnetic_order": "none"}, "notes_on_the_results": {"notes": ["The conductivity isn't settled, since at 600 K the calculated widths of its phonons are on average 9.1% of their frequencies, and we trust this perturbation theory only up to 8%. Without four-phonon scattering, whose calculated rates are unsure once they are so high, the mean width would be 5.3%. The fitted force constants give no imaginary phonon.", "The solution itself came to 2.25 W/(m K), as a mean over directions. That and the figures below may be far off, and count as no values. In our tests, crystals that were too anharmonic mostly came out at 0.4 to 0.9 times their measured conductivities, but CuI at 4 times. The force constants were fitted to the forces in 72 randomly displaced supercells, with Born charges found by perturbation theory with r²SCAN.", "By direction, the solution came to 2.73 W/(m K) in the plane of a and b, and 1.30 along c.", "The heat capacity is 2.75 MJ/(m³ K). In displacements as large as classical thermal motion's, the cubic forces are 20% of the harmonic ones. The strongest bonds set that figure, which says little of a loosely held atom. Over all the modes, most of which carry little heat, the phonons' widths are on average 9.1% of their frequencies, and would be 5.3% without four-phonon scattering. Four-phonon collisions make 19% of the scattering of those that carry the heat.", "Half of the heat is carried by phonons below 70 cm⁻¹, and nine tenths below 398, in a spectrum that reaches 887 and whose widest gap runs from 731 to 802. Half is carried by free paths of over 5.2 nm, in modes that hold 1.0% of the heat capacity. Half is carried by phonons that are faster than 3.0 km/s, and half by those that live longer than 1.9 ps. These medians follow whichever modes still carry the heat, so more scattering can raise them. Those figures are of the mean over directions. In the worst one, half of the heat is carried by modes that hold 0.02% of the heat capacity, and the carriers' velocities have a median component that way of 1.8 km/s, and their lifetimes a median of 60 ps. In the best, those are 1.0%, 2.7 km/s and 1.2 ps.", "By frequency, in steps of 100 cm⁻¹ from zero, the shares of the heat are 58, 11, 7, 14, 5 and 1%, with 4% above 600. By branch, counted from the lowest at each wavevector, the first 6 carry 26, 19, 9, 2, 4 and 1%, and the other 36 together 39%.", "These are the 8 modes with the largest shares of the heat on this mesh of 507 wavevectors, each with its number of equivalent wavevectors, its frequency, speed and lifetime, and their joint share: branch 1 at q = (1/13, 0, 0), ×4, 20 cm⁻¹, 3.4 km/s, 55 ps, 10.1%; branch 1 at q = (0, 0, 1/3), ×2, 20 cm⁻¹, 1.8 km/s, 110 ps, 3.9%; branch 2 at q = (0, 0, 1/3), ×2, 20 cm⁻¹, 1.8 km/s, 110 ps, 3.9%; branch 3 at q = (1/13, 0, 0), ×4, 42 cm⁻¹, 5.8 km/s, 6.7 ps, 3.8%; branch 2 at q = (1/13, 0, 1/3), ×8, 33 cm⁻¹, 3.1 km/s, 9.0 ps, 3.1%; branch 1 at q = (1/13, 1/13, 0), ×4, 30 cm⁻¹, 3.7 km/s, 14 ps, 2.9%; branch 2 at q = (1/13, 0, 0), ×4, 27 cm⁻¹, 3.9 km/s, 11 ps, 2.8%; branch 2 at q = (1/13, 1/13, 0), ×4, 34 cm⁻¹, 3.4 km/s, 10 ps, 1.8%. The modes nearest Γ also stand for the longer waves that the mesh misses, so their shares, and those of the lowest frequencies, depend on the mesh. The four-phonon rates are sampled at random, so the lifetime and share of a mode that is scattered mostly that way can be far off.", "It would be 23% higher without four-phonon scattering, the same with one isotope of each element, and 1% lower by relaxation times, which treat every collision as resisting the flow. Tunnelling between modes gives 27% of it, or 0.61 W/(m K), which is left out of the shares of the heat above. Our own correction for the longest sound waves, which phono3py's mesh samples poorly, gives 11% of the conductivity. In grains of 100 nm, whose walls scatter every phonon, it is 1.91 W/(m K), or 85% as much. That includes 0.61 W/(m K) of tunnelling, which was calculated again with the walls' scattering added to the modes' widths. Of the heat in those grains, tunnelling aside, half is carried below 111 cm⁻¹ and nine tenths below 422, and the lowest three branches carry 42%. With tunnelling, the conductivity within such a grain is 2.37 W/(m K) along a, 2.37 along b and 0.97 along c. Tunnelling isn't calculated again for the mean values without four-phonon scattering and with one isotope of each element, but is held at 0.61 W/(m K).", "By the fitted force constants, the lowest optical mode at Γ is 62 cm⁻¹, moving the atoms mostly perpendicular to c, with 59% of its kinetic energy on La, 15% on Ti, 15% on O (10% on O3) and 11% on K; and the lowest mode of the waves that double the cell, at Z, is 24 cm⁻¹, moving the atoms mostly perpendicular to c, with 55% of its kinetic energy on La, 21% on O (12% on O3) and 15% on Ti. Under 40 cm⁻¹ the fit can be off by tens of cm⁻¹, and can hide a weak instability. A mode can be low because its atoms are heavy, so these shares needn't show which atom is held most loosely.", "At 600 K its phonons are strongly damped. Heat then also shifts their frequencies, which is left out, and can change the value by a third or more.", "In its harmonic spectrum, by frozen waves, a mode at Γ or on the zone's boundary is too soft, beside the calculation's noise, to be sure of its frequency or that it's real."]}, "run_times": {"this_property": ["Drawing of randomly displaced supercells: 1 s on 4 vCPUs (Intel Xeon).", "r²SCAN single point, 50 runs: from 9 s (56 atoms, 6 k-points) to 20 s (70 atoms, 2×2×2 k-mesh) on 16 vCPUs (AMD EPYC), summing to 10 min.", "r²SCAN single point, 26 runs: from 19 s (42 atoms, 6 k-points) to 32 s (42 atoms, 8 k-points) on 4 vCPUs (AMD EPYC), summing to 9.6 min.", "r²SCAN DFPT permittivity and Born charges with their ground state (14 atoms, 50 k-points, further k-points of its own for the field's response): 12 s on 16 vCPUs (AMD EPYC).", "phono3py and FourPhonon, phonon Boltzmann transport with three-phonon scattering and randomly sampled four-phonon processes, after a fit of force constants to given forces (14 atoms, 507 three-phonon q-points): 2.9 min on 16 vCPUs (AMD EPYC).", "Together these used 4.2 vCPU-hours."]}}